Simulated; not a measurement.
{"formula": "Ba2FeNbO6", "space_group": "P6_3/mmc", "property": "relaxed structure and formation energy", "method": {"name": "r²SCAN+U (U = 2.5 eV on Fe)", "program": "dft", "known_error": "On oxides and halides with a U in our tests, it missed measured formation enthalpies by 0.03 eV per atom and volumes by 1% on average. Its competing phases and elements may have used any of our builds. Put on one zero, their energies agreed within 0.13 meV per atom in nine of ten, but about one magnetic run in fifty ended in another state."}, "notes": ["A learned potential took the relaxation's first steps, and DFT finished it. No distortion of lower symmetry was looked for, except any that an order of spins or orbitals brings, so the crystal may be unstable against one.", "The hull is built from a list of measured and predicted phases of these elements, in the same method. Most of those were relaxed by a learned potential and then loosely by DFT, which in a few left the potential's cell as it was.", "The energies of the metals with a U, and of O₂, F₂ and Cl₂, each have a shift that is fitted to measured formation enthalpies.", "A label such as Ba1 counts that element's sites, in the structure's order.", "The formation energy is relative to bcc Ba, Fe's fitted energy, bcc Nb and O₂'s fitted energy.", "The relaxed crystal is itself among the listed phases, one from the Materials Project.", "Its gap is called direct or indirect in the zone of the magnetic cell, which is twice as large as the crystal's primitive cell and folds its bands.", "In our tests on oxides, the gap in r²SCAN with a U missed measured ones by 0.5 eV on average, and was about as often too wide as too narrow.", "r²SCAN+U can choose the wrong magnetic order, or give one to a crystal that really has none."], "values": {"formation_energy_eV_per_atom": -2.904, "energy_above_hull_meV_per_atom": 26, "band_gap_eV": 1.84, "gap_is_direct": false, "least_direct_gap_eV": 1.85, "density_g_per_cm3": 6.27, "volume_Å3_per_atom": 13.75, "magnetic_order": "antiferromagnetic", "kind_of_order_is_decided_in_this_method": true, "net_moment_μB_per_formula_unit": 0.0, "dimensions_of_bonding": 3, "is_polar": false, "nearest_neighbours_Å": {"Nb–O": 1.95, "Fe–O": 2.01, "Ba–O": 2.74}, "neighbours": {"Ba1": "12 O (6 at 2.85 and 6 at 2.89 Å) [BaO₁₂ cuboctahedron]", "Ba2 and Ba3": "12 O at 2.74 to 3.16 Å", "Fe": "6 O (3 at 2.01 and 3 at 2.08 Å) [FeO₆ octahedron, angles 83 to 93°]", "Nb": "6 O (3 at 1.95 and 3 at 2.06 Å) [NbO₆ octahedron]", "O1": "2 Nb at 2.06 Å (180° apart) and 4 Ba (2 at 2.89 and 2 at 3.16 Å)", "O2": "2 Fe at 2.01 Å (80° apart) and 4 Ba (2 at 2.74 and 2 at 2.89 Å)", "O3": "1 Nb at 1.95 Å, 1 Fe at 2.08 Å (Nb–O–Fe 179°) and 4 Ba (1 at 2.85, 2 at 2.92 and 1 at 2.96 Å)"}, "shortest_distances_of_other_pairs_Å": {"Fe–Fe": 2.58, "Ba–Fe": 3.43, "Ba–Nb": 3.55, "Ba–Ba": 3.93}, "lowest_mixture_of_other_formulas": [{"formula": "Ba5Nb4O15", "space_group": "P-3m1", "share_of_atoms": 0.6, "formation_energy_eV_per_atom": -3.303, "structure_is_from": "the Materials Project"}, {"formula": "Ba2Fe2O5", "space_group": "P2_1/c", "share_of_atoms": 0.225, "formation_energy_eV_per_atom": -2.365, "structure_is_from": "the Materials Project"}, {"formula": "BaFe2O4", "space_group": "Cmc2_1", "share_of_atoms": 0.175, "formation_energy_eV_per_atom": -2.172, "structure_is_from": "the Materials Project"}], "energy_above_that_mixture_meV_per_atom": -10}, "structure": {"cell": {"a": 5.782, "c": 19.003}, "sites": [["Ba", "2a", 0, 0, 0], ["Ba", "2c", "1/3", "2/3", 0.25], ["Ba", "4f", "1/3", "2/3", 0.6412], ["Fe", "4e", 0, 0, 0.1822], ["Nb", "4f", "1/3", "2/3", 0.0634], ["O", "6g", 0.5, 0, 0], ["O", "6h", 0.8461, 0.6922, 0.25], ["O", "12k", 0.1709, 0.3418, 0.1199]], "relaxed_in": "r²SCAN+U (U = 2.5 eV on Fe)", "before_relaxation": {"source": "a calculated one from the Materials Project", "space_group": "P6_3/mmc", "cell": {"a": 5.853, "c": 19.239}, "sites": [["Ba", "2a", 0, 0, 0], ["Ba", "2c", "1/3", "2/3", 0.25], ["Ba", "4f", "1/3", "2/3", 0.6418], ["Fe", "4e", 0, 0, 0.1824], ["Nb", "4f", "1/3", "2/3", 0.0637], ["O", "6g", 0.5, 0, 0], ["O", "6h", 0.8462, 0.6924, 0.25], ["O", "12k", 0.1703, 0.3406, 0.1204]]}}, "notes_on_the_results": {"notes": ["Through its 12 O, Ba1 shares faces with 6 Ba, 2 Fe and 6 Nb, and corners with 12 Ba. Through its 12 O, Ba2 shares faces with 6 Ba, 6 Fe and 2 Nb, and corners with 12 Ba. Through its 12 O, Ba3 shares faces with 7 Ba, 3 Fe and 4 Nb, and corners with 9 Ba and 3 Fe. Through its 6 O, Fe shares faces with 7 Ba and 1 Fe, and corners with 3 Ba and 3 Nb. Through its 6 O, Nb shares faces with 8 Ba, and corners with 3 Fe and 3 Nb (Nb–O–Nb 180°).", "The crystal lies 26 meV per atom above another structure of this formula, one from the Materials Project in space group Fm-3m. That structure has a formation energy of −2.931 eV per atom and 13.4 Å³ per atom, and is listed with 10 atoms in its primitive cell. On its own mesh of k-points, that structure's gap is 2.5 eV in r²SCAN+U (a full calculation may find another magnetic order, and a gap that differs by about 1 eV).", "Occupations of the d shells' natural orbitals, out of 1 for each spin, with U = 2.5 eV on Fe: Fe, majority 1.00 × 3, 0.99 × 2 and minority 0.28 × 2, 0.10, 0.09 × 2."]}, "run_times": {"relaxation_and_ground_state": ["The learned potential PET-OMat, first guess at the structure, which DFT may not use (40 atoms): 10 s on 4 vCPUs (AMD EPYC).", "r²SCAN+U single point, 11 runs (spin-polarised): from 14 s (40 atoms, 32 k-points) to 1.8 min (80 atoms, 48 k-points) on 16 vCPUs (AMD EPYC), summing to 5.9 min.", "r²SCAN+U single point, 6 runs (40 atoms, 16 k-points, light settings): from 20 s to 38 s (spin-polarised) on 4 vCPUs, summing to 3.0 min.", "r²SCAN+U relaxation, 6 runs: from 10 s (40 atoms, 50 k-points, 2 steps) to 46 s (40 atoms, 32 k-points, spin-polarised, 7 steps) on 16 vCPUs, summing to 2.9 min.", "r²SCAN+U search for the lowest filling of the orbitals (40 atoms, 9 k-points, spin-polarised, light settings): 11 min on 4 vCPUs (AMD EPYC).", "r²SCAN+U single point with band energies, 2 runs (80 atoms, 48 k-points, spin-polarised): 2.1 min (bands at 15 k-points) and 2.9 min (bands at 39 k-points) on 16 vCPUs (AMD EPYC).", "Together these used 4.6 vCPU-hours."]}}